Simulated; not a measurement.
{"formula": "MnAuSb", "space_group": "F-43m", "property": "altermagnetism and spin splitting", "method": {"name": "r²SCAN", "program": "dft", "known_error": "Its classing of a given order agreed with a second analysis for all 137 antiferromagnets in our tests, so it is as sure as the calculated order and structure."}, "notes": ["The values leave out spin–orbit coupling.", "The remaining notes are on the crystal's structure and ground state.", "r²SCAN can give a metal moments that are too large, or that the real one lacks, and can choose the wrong order.", "r²SCAN's large moments on Mn made several metals' volumes over 5% too large in our tests."], "caution": "The crystal's structure or ground state is in some doubt; see the notes after the results.", "values": {"is_altermagnet": false, "largest_spin_moment_within_a_sphere_μB": 4.35}, "measured": ["Measured: ordered moment 4.2 μB (for Mn)."], "structure": {"cell": {"a": 6.415}, "sites": [["Mn", "4a", 0, 0, 0], ["Au", "4c", 0.25, 0.25, 0.25], ["Sb", "4b", 0.5, 0.5, 0.5]], "relaxed_in": "r²SCAN", "starting_structure": "a measured one from the Crystallography Open Database"}, "ground_state": {"method": "r²SCAN", "program": "dft", "energy_above_hull_meV_per_atom": 35, "magnetic_order": "antiferromagnetic"}, "notes_on_the_results": {"notes": ["In the calculated order, spins are opposed in 2/3 of the Mn–Mn pairs at 4.54 Å and in 1/3 at 6.42 Å. The real crystal's pattern can be another.", "It isn't an altermagnet, since a translation takes one spin's atoms to the other's, which makes the two spins' bands the same at every k-point. None of the orders that were searched is one.", "The remaining notes are on the crystal's structure and ground state.", "In its magnetic order, a distortion strains the crystal by up to 0.9%, which is averaged out in the structure that is given."]}}